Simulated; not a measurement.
{"formula": "NbPCl10", "space_group": "P-1", "property": "band gap under pressure", "method": {"name": "r²SCAN+rVV10, from cells of slightly less and more volume with the shape and atoms relaxed, at 0 K", "program": "dft", "known_error": "In our tests of r²SCAN on nine mostly stiff crystals without moments, the gap's dE/d ln V was on average 1.0 eV from the measured one and its dE/dP 7 meV per GPa, though a soft crystal's error per GPa can be many times that."}, "notes": ["Its molecules, chains or layers are only weakly bound to one another, so the modulus, and any slope per GPa, is rough.", "The remaining notes are on the crystal's structure and ground state.", "In a crystal of molecules, the gap in r²SCAN+rVV10 was typically 35 to 45% narrower than by G₀W₀ in our tests."], "caution": "Some of these results are doubtful; see the notes after them.", "values": {"gap_slope_with_pressure_meV_per_GPa": -46.9, "gap_slope_with_log_volume_eV": 0.57, "least_direct_gap_slope_with_log_volume_eV": 0.57, "hydrostatic_bulk_modulus_GPa": 12.2}, "structure": {"cell": {"a": 6.773, "b": 7.131, "c": 13.283, "alpha": 89.93, "beta": 87.75, "gamma": 105.63}, "sites": [["Nb", "1a", 0, 0, 0], ["Nb", "1b", 0, 0, 0.5], ["P", "2i", 0.3729, 0.5909, 0.24], ["Cl", "2i", 0.0893, 0.0069, 0.3269], ["Cl", "2i", 0.1204, 0.2797, 0.8947], ["Cl", "2i", 0.1063, 0.5209, 0.3111], ["Cl", "2i", 0.1353, 0.8115, 0.8834], ["Cl", "2i", 0.2449, 0.3034, 0.5198], ["Cl", "2i", 0.2509, 0.8335, 0.5357], ["Cl", "2i", 0.3152, 0.0808, 0.0806], ["Cl", "2i", 0.336, 0.5846, 0.0954], ["Cl", "2i", 0.4729, 0.1509, 0.7203], ["Cl", "2i", 0.4764, 0.5954, 0.7233]], "relaxed_in": "r²SCAN+rVV10", "starting_structure": "a measured one from the Crystallography Open Database"}, "ground_state": {"method": "r²SCAN+rVV10", "program": "dft", "energy_above_hull_meV_per_atom": 0, "band_gap_eV": 2.54, "magnetic_order": "none"}, "notes_on_the_results": {"notes": ["With 2% less and more volume (steps of 0.02 in ln V), and the shape and atoms relaxed, the pressure changes by +0.26 and −0.22 GPa, which is a bulk modulus of 12.2 GPa. Each 1% of volume changes a by 0.39%, b by 0.36% and c by 0.28%, and the angles too.", "The r²SCAN+rVV10 gap changes by −12 meV when squeezed and by +11 meV when stretched, so dE/d ln V is 0.57 eV and dE/dP is −46.9 meV per GPa.", "The gap stays direct, so the least direct gap has nearly the same slope.", "A slope of under 1 eV in the volume is within the method's error, so even its sign is unsure.", "The remaining notes are on the crystal's structure and ground state.", "Its volume ends 7% smaller than in the measured structure from which it began. The calculation leaves out thermal and zero-point expansion."]}, "run_times": {"this_property": ["r²SCAN+rVV10 relaxation in a fixed cell, 11 runs (24 atoms, 72 k-points): from 17 s (3 steps) to 82 s (5 steps) on 16 vCPUs, summing to 8.8 min.", "r²SCAN+rVV10 single point with band energies, 3 runs (24 atoms, 18 k-points, bands at 38 k-points): 12 to 17 s each on 16 vCPUs, summing to 41 s.", "Together these used 2.5 vCPU-hours."]}}